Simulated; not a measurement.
{"series": "Exchange of X in ZrX4 with HF, in the gas", "what_changes": "the ligand X", "about": "These values are gathered from the members' own records, and the series may have further members that aren't given here. A pair of members is compared in the methods that have both. The methods disagree on it if two put it in opposite orders, each by more than any stated margin, and it's otherwise too close to tell if one is within that margin. Signs are counted likewise. A percentage is null where the mean size is within the margin. Agreement between methods doesn't show that they're right.", "quantities": [{"quantity": "the reaction's enthalpy at 298 K, in kJ/mol", "methods_and_checks": ["Single points, in Gaussian bases, on PBE0-D3(BJ) structures, with shared vibrational and spin–orbit terms. CCSD(T) is in a triple-zeta basis, with MP2's correction to quadruple zeta. A member may never have been made. The check that follows covers only the members that are marked as within it. On 30 measured exchange enthalpies (nearly all the mean, per ligand, of replacing all of a centre's halides, methyls or hydrides with HF or water), ωB97M-V is off by a mean of 5 kJ/mol (11%), and passes the marks that were set beforehand."], "members": [{"member": "ZrH4 (X = H)", "ωB97M-V": -241.5, "PBE0-D3(BJ)": -235.8, "r²SCAN-D4": -252.3, "ωB97M(2)": -247.3, "CCSD(T)": -239.5}, {"member": "ZrMe4 (X = Me)", "ωB97M-V": -238.8, "PBE0-D3(BJ)": -230.9, "r²SCAN-D4": -241.6, "ωB97M(2)": -241.7, "CCSD(T)": -233.5}, {"member": "ZrEt4 (X = Et)", "ωB97M-V": -250.5, "PBE0-D3(BJ)": -239.7, "r²SCAN-D4": -251.7, "ωB97M(2)": -251.9, "CCSD(T)": -242.6}, {"member": "ZrCl4 (X = Cl)", "ωB97M-V": -26.0, "PBE0-D3(BJ)": -18.1, "r²SCAN-D4": -24.7, "ωB97M(2)": -23.4, "CCSD(T)": -18.1}, {"member": "ZrBr4 (X = Br)", "ωB97M-V": -26.5, "PBE0-D3(BJ)": -15.1, "r²SCAN-D4": -23.8, "ωB97M(2)": -18.0, "CCSD(T)": -13.1}, {"member": "ZrI4 (X = I)", "ωB97M-V": -38.8, "PBE0-D3(BJ)": -22.4, "r²SCAN-D4": -34.8, "ωB97M(2)": -23.5, "CCSD(T)": -18.3}, {"member": "Zr(NMe2)4 (X = NMe2, dimethylamido)", "ωB97M-V": -122.8, "PBE0-D3(BJ)": -116.3, "r²SCAN-D4": -124.7, "ωB97M(2)": -120.1, "CCSD(T)": -111.7}, {"member": "Zr(NEtMe)4 (X = NEtMe, ethylmethylamido)", "ωB97M-V": -130.1, "PBE0-D3(BJ)": -123.5, "r²SCAN-D4": -134.3, "ωB97M(2)": -127.6}, {"member": "Zr(NEt2)4 (X = NEt2, diethylamido)", "ωB97M-V": -131.4, "PBE0-D3(BJ)": -124.3, "r²SCAN-D4": -136.9, "ωB97M(2)": -128.6}, {"member": "Zr(OMe)4 (X = OMe, methoxo)", "ωB97M-V": -49.7, "PBE0-D3(BJ)": -47.5, "r²SCAN-D4": -51.6, "ωB97M(2)": -47.5, "CCSD(T)": -42.1}, {"member": "Zr(OEt)4 (X = OEt, ethoxo)", "ωB97M-V": -48.5, "PBE0-D3(BJ)": -46.2, "r²SCAN-D4": -50.9, "ωB97M(2)": -45.8, "CCSD(T)": -39.4}, {"member": "Zr(OiPr)4 (X = OiPr, isopropoxo)", "ωB97M-V": -48.2, "PBE0-D3(BJ)": -46.5, "r²SCAN-D4": -51.2, "ωB97M(2)": -44.8}, {"member": "Zr(OtBu)4 (X = OtBu, tert-butoxo)", "ωB97M-V": -44.3, "PBE0-D3(BJ)": -42.8, "r²SCAN-D4": -48.3, "ωB97M(2)": -40.4}], "agreement": {"margin": 4.0, "all methods": {"on_each_member's_sign": {"agree": 13, "disagree": 0}, "on_each_pair's_order": {"agree": 67, "disagree": 0, "too_close_to_tell": 11}}, "PBE0-D3(BJ) against ωB97M-V": {"on_each_member's_sign": {"agree": 13, "disagree": 0}, "on_each_pair's_order": {"agree": 69, "disagree": 0, "too_close_to_tell": 9}, "mean_difference": 6.77, "mean_absolute_difference_as_percent_of_the_mean_size": 6.3, "mean_absolute_difference_in_changes_between_members_as_percent_of_their_mean_size": 5.2}, "r²SCAN-D4 against ωB97M-V": {"on_each_member's_sign": {"agree": 13, "disagree": 0}, "on_each_pair's_order": {"agree": 68, "disagree": 0, "too_close_to_tell": 10}, "mean_difference": -2.28, "mean_absolute_difference_as_percent_of_the_mean_size": 3.3, "mean_absolute_difference_in_changes_between_members_as_percent_of_their_mean_size": 4.4}, "ωB97M(2) against ωB97M-V": {"on_each_member's_sign": {"agree": 13, "disagree": 0}, "on_each_pair's_order": {"agree": 70, "disagree": 0, "too_close_to_tell": 8}, "mean_difference": 2.81, "mean_absolute_difference_as_percent_of_the_mean_size": 4.1, "mean_absolute_difference_in_changes_between_members_as_percent_of_their_mean_size": 5.6}, "CCSD(T) against ωB97M-V": {"on_each_member's_sign": {"agree": 9, "disagree": 0}, "on_each_pair's_order": {"agree": 31, "disagree": 0, "too_close_to_tell": 5}, "mean_difference": 9.42, "mean_absolute_difference_as_percent_of_the_mean_size": 8.1, "mean_absolute_difference_in_changes_between_members_as_percent_of_their_mean_size": 5.3}}}, {"quantity": "the saddle point's enthalpy over the separate reactants at 298 K, in kJ/mol", "methods_and_checks": ["Single points, in Gaussian bases, on PBE0-D3(BJ) structures, with shared vibrational and spin–orbit terms. CCSD(T) is in a triple-zeta basis, with MP2's correction to quadruple zeta. A member may never have been made. The check that follows covers only the members that are marked as within it. A check on 9 measured activation energies (of β-hydride elimination from alkyls of B, Al and Ga, and of the decay of SiH4, Si2H6 and GeH4) missed its marks, as only 5 gave a saddle in PBE0. With ωB97M-V added for such saddles, 9 of the same cases give one, and ωB97M-V is off by a mean of 10 kJ/mol (6.3%), and most on Si2H6, whose saddle lies under its products. Its changes between like molecules are 83% off, and too few are clear for a verdict. Any complex of the two reactants isn't calculated here. Where a Lewis acid meets a base such as NH3 or H2O, the barrier from their complex can be higher by 100 kJ/mol or more."], "members": [{"member": "ZrCl4 (X = Cl)", "note": "The saddle lies below the separate reactants, which first bind to each other.", "ωB97M-V": -2.3, "PBE0-D3(BJ)": -2.7, "r²SCAN-D4": -14.2, "ωB97M(2)": 1.6, "CCSD(T)": 5.5}, {"member": "ZrBr4 (X = Br)", "ωB97M-V": 2.1, "PBE0-D3(BJ)": 2.5, "r²SCAN-D4": -9.0, "ωB97M(2)": 8.8, "CCSD(T)": 11.1}, {"member": "ZrI4 (X = I)", "ωB97M-V": 4.8, "PBE0-D3(BJ)": 5.4, "r²SCAN-D4": -5.5, "ωB97M(2)": 15.0, "CCSD(T)": 17.7}, {"member": "Zr(NMe2)4 (X = NMe2, dimethylamido)", "note": "The saddle lies below the separate reactants, which first bind to each other.", "ωB97M-V": -50.7, "PBE0-D3(BJ)": -55.0, "r²SCAN-D4": -61.1, "ωB97M(2)": -49.3, "CCSD(T)": -48.0}, {"member": "Zr(NEtMe)4 (X = NEtMe, ethylmethylamido)", "note": "The saddle lies below the separate reactants, which first bind to each other.", "ωB97M-V": -48.0, "PBE0-D3(BJ)": -51.4, "r²SCAN-D4": -59.5, "ωB97M(2)": -46.4}, {"member": "Zr(NEt2)4 (X = NEt2, diethylamido)", "note": "The saddle lies below the separate reactants, which first bind to each other.", "ωB97M-V": -42.6, "PBE0-D3(BJ)": -46.8, "r²SCAN-D4": -55.4, "ωB97M(2)": -40.4}, {"member": "Zr(OMe)4 (X = OMe, methoxo)", "note": "The saddle lies below the separate reactants, which first bind to each other.", "ωB97M-V": -43.3, "PBE0-D3(BJ)": -43.6, "r²SCAN-D4": -53.6, "ωB97M(2)": -40.4, "CCSD(T)": -39.7}, {"member": "Zr(OEt)4 (X = OEt, ethoxo)", "note": "The saddle lies below the separate reactants, which first bind to each other.", "ωB97M-V": -43.6, "PBE0-D3(BJ)": -43.6, "r²SCAN-D4": -53.4, "ωB97M(2)": -40.1, "CCSD(T)": -39.5}, {"member": "Zr(OiPr)4 (X = OiPr, isopropoxo)", "note": "The saddle lies below the separate reactants, which first bind to each other.", "ωB97M-V": -47.0, "PBE0-D3(BJ)": -46.3, "r²SCAN-D4": -56.9, "ωB97M(2)": -43.0}, {"member": "Zr(OtBu)4 (X = OtBu, tert-butoxo)", "note": "The saddle lies below the separate reactants, which first bind to each other. In enthalpy the saddle lies below the separate products, so parting those takes more than this barrier.", "ωB97M-V": -49.0, "PBE0-D3(BJ)": -47.7, "r²SCAN-D4": -57.6, "ωB97M(2)": -44.1}], "agreement": {"margin": 4.0, "all methods": {"on_each_member's_sign": {"agree": 7, "disagree": 3}, "on_each_pair's_order": {"agree": 29, "disagree": 0, "too_close_to_tell": 16}}, "PBE0-D3(BJ) against ωB97M-V": {"on_each_member's_sign": {"agree": 8, "disagree": 0, "too_close_to_tell": 2}, "on_each_pair's_order": {"agree": 31, "disagree": 0, "too_close_to_tell": 14}, "mean_difference": -0.96, "mean_absolute_difference_as_percent_of_the_mean_size": 4.7, "mean_absolute_difference_in_changes_between_members_as_percent_of_their_mean_size": 9.8}, "r²SCAN-D4 against ωB97M-V": {"on_each_member's_sign": {"agree": 7, "disagree": 1, "too_close_to_tell": 2}, "on_each_pair's_order": {"agree": 30, "disagree": 0, "too_close_to_tell": 15}, "mean_difference": -10.7, "mean_absolute_difference_as_percent_of_the_mean_size": 32.0, "mean_absolute_difference_in_changes_between_members_as_percent_of_their_mean_size": 5.7}, "ωB97M(2) against ωB97M-V": {"on_each_member's_sign": {"agree": 8, "disagree": 0, "too_close_to_tell": 2}, "on_each_pair's_order": {"agree": 29, "disagree": 0, "too_close_to_tell": 16}, "mean_difference": 4.13, "mean_absolute_difference_as_percent_of_the_mean_size": 12.4, "mean_absolute_difference_in_changes_between_members_as_percent_of_their_mean_size": 12.0}, "CCSD(T) against ωB97M-V": {"on_each_member's_sign": {"agree": 4, "disagree": 0, "too_close_to_tell": 2}, "on_each_pair's_order": {"agree": 13, "disagree": 0, "too_close_to_tell": 2}, "mean_difference": 6.68, "mean_absolute_difference_as_percent_of_the_mean_size": 27.3, "mean_absolute_difference_in_changes_between_members_as_percent_of_their_mean_size": 15.6}}}]}